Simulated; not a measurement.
{"formula": "Sr4FeRuO8", "space_group": "Cmmm", "property": "effective masses", "method": {"name": "r²SCAN+U without spin–orbit coupling or phonons, as the bare bands' conductivity masses, averaged over each edge's carriers at 300 K", "program": "The DFT code and BoltzTraP2 26.3.1"}, "notes": ["A carrier's mass is the harmonic mean over directions.", "The distance to the next band is the least at one k-point, among the states within 0.1 eV of the edge.", "The masses are averaged over magnetic domains.", "The moments are held in their order, which a real crystal may have lost at 300 K. Another order, even of nearly the same energy, can halve or double a heavy mass.", "Values are capped at 50 mₑ. A heavier mass is only rough, and the interpolation's noise can make it far too light.", "These masses can depend strongly on the U, and with the same U two codes differed by a quarter in one of our tests. Real carriers in such a crystal may hop as small polarons, which are left out.", "The remaining notes are on the crystal's structure and ground state.", "r²SCAN+U can choose the wrong magnetic order, or give one to a crystal that really has none."], "caution": "Some of these results are doubtful; see the notes after them.", "values": {"electron_mass_mₑ": 2.4, "electron_masses_by_direction_mₑ": {"along c": 0.81, "along b": "over 50", "along a": "over 50"}, "electron_density_of_states_mass_mₑ": 6.9, "effective_density_of_conduction_states_at_300_K_per_cm3": 4.6e+20, "distance_to_the_next_conduction_band_of_its_spin_eV": 0.14, "hole_mass_mₑ": 3.3, "hole_masses_by_direction_mₑ": {"along c": 2.5, "along b": 3.6, "along a": 4.1}, "hole_density_of_states_mass_mₑ": 2.7, "effective_density_of_valence_states_at_300_K_per_cm3": 1.1e+20, "distance_to_the_next_valence_band_of_its_spin_eV": 0.14}, "structure": {"cell": {"a": 5.532, "b": 12.564, "c": 5.535}, "sites": [["Sr", "4i", 0, 0.3545, 0], ["Sr", "4j", 0, 0.1439, 0.5], ["Fe", "2a", 0, 0, 0], ["Ru", "2c", 0.5, 0, 0.5], ["O", "4i", 0, 0.161, 0], ["O", "4j", 0, 0.3412, 0.5], ["O", "8o", 0.2532, 0, 0.2551]], "relaxed_in": "r²SCAN+U (U = 2.5 eV on Fe)", "starting_structure": "a calculated one from the Materials Project"}, "ground_state": {"method": "r²SCAN+U", "program": "dft", "energy_above_hull_meV_per_atom": 0, "magnetic_order": "antiferromagnetic"}, "notes_on_the_results": {"notes": ["Electrons: 0.81 mₑ along c, 270 along b and 300 along a, with a harmonic mean of 2.41. Their density-of-states mass, with all bands and valleys, is 6.91 mₑ. At the edge's own wavevector, the next band of its spin lies 0.24 eV higher. Among the states within 0.1 eV of the edge, that vertical distance falls to about 0.14 eV.", "The gap of these bands, 1.14 eV, is well under HSE06's, 2.05, but HSE06 can overstate the gaps of such compounds, so either may be the nearer.", "The magnetic cell is twice as large as the crystal's primitive cell. That folds the bands, so the next band can be the same one, brought from another wavevector.", "The remaining notes are on the crystal's structure and ground state.", "In its magnetic order, a distortion shifts atoms by up to 0.02 Å, which is averaged out in the structure that is given.", "The crystal has moments on Ru, which has no U, and in our tests on such compounds the gap in r²SCAN+U was typically a third of HSE06's.", "The ground state leaves out spin–orbit coupling, which is strong on Ru, and can change or remove the moments, and with them the order and any gap."], "on_the_method": {"known_error": "We have no test on magnets or on bands as narrow as its holes', whose masses depend strongly on the functional and the U, and whose real carriers often hop as small polarons."}}, "run_times": {"this_property": ["r²SCAN+U single point with band energies, 5 runs (28 atoms, 120 k-points, spin-polarised): from 89 s (bands at 46 k-points) to 3.2 min (bands at 320 k-points) on 16 vCPUs (AMD EPYC), summing to 13 min.", "BoltzTraP2, band interpolation and Boltzmann transport (28 atoms, 14 bands, 548 irreducible k-points): 7 s on 4 vCPUs (Intel Xeon).", "Together these used 3.6 vCPU-hours."]}}